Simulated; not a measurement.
{"formula": "La4SbTeSe2", "space_group": "Imma", "property": "orbital make-up of the electronic states", "method": {"name": "r²SCAN+rVV10, with Löwdin's projections of the states", "program": "our DFT code", "known_error": "In our tests on 61 crystals, our DFT code and VASP agreed within 0.05 eV on a centre and 1 point on a share nine times in ten, but another choice of orbitals often changes a share by 10 to 60% of itself, and typically moves a centre by 0.1 eV, or by 0.3 for an early metal's d and 0.7 for a metal's p."}, "notes": ["Our DFT code projects the states on free atoms' orbitals, made orthogonal by Löwdin's method, and our own script averages over energy, so counts and shares are approximate.", "A shell's centre is the mean energy of the middle 80% of its filled states, over all its element's atoms, and its marks are the means around their 10% and 90% points. Its count includes its share of the bonds, so a formally empty shell has one too.", "Energies are from the Fermi level, and states are counted down to −12 eV, or −17 for La 5d, Sb 5s, Sb 5p, Te 5s, Te 5p and Se 4p. A shell may have gaps between its marks, so its centre is a mean and needn't be a level. Weight in a distant band can pull a mark far out, and the centre too.", "Densities of states are of both spins, and are converged to about 5%, except beside narrow peaks and in dips. Those at the Fermi level are averaged over about 0.1 eV, so beside a steep edge they take in its tail.", "The rest of the states lies in shells that aren't named, such as most elements' outer s, or in no orbital, as between the atoms. Most metals' empty p shells aren't projected on, so their neighbours' counts and shares take in part of that weight.", "The d shell of La is wide enough to take in part of the neighbours' states, so its weight in the filled states and at the Fermi level can be too high.", "The f shell of La is empty in the free atom, so its count is mixed in from other states, and its weight in the filled states and at the Fermi level depends much on the projection.", "These states are calculated without spin–orbit coupling, which would split Sb 5p, Se 4p and Te 5p."], "structure": {"cell": {"a": 8.862, "b": 8.925, "c": 12.584}, "sites": [["La", "8h", 0, 0.0159, 0.7455], ["La", "8i", 0.241, 0.25, 0.5078], ["Sb", "4a", 0, 0, 0], ["Te", "4c", 0.25, 0.25, 0.25], ["Se", "4b", 0, 0, 0.5], ["Se", "4d", 0.25, 0.25, 0.75]], "relaxed_in": "r²SCAN+rVV10", "starting_structure": "a calculated one from the Alexandria database"}, "values": {"filled_shells": {"La 5d": {"electrons_per_atom": 2.1, "centre_eV": null, "lower_mark_eV": null, "upper_mark_eV": -0.4}, "La 4f": {"electrons_per_atom": 0.2, "centre_eV": -2.13, "lower_mark_eV": -4.6, "upper_mark_eV": -0.2}, "Sb 5s": {"electrons_per_atom": 1.5, "centre_eV": -9.31, "lower_mark_eV": -9.4, "upper_mark_eV": -9.0}, "Sb 5p": {"electrons_per_atom": 3.7, "centre_eV": -2.43, "lower_mark_eV": -3.4, "upper_mark_eV": -1.9}, "Te 5s": {"electrons_per_atom": 1.6, "centre_eV": -12.11, "lower_mark_eV": -12.2, "upper_mark_eV": -12.0}, "Te 5p": {"electrons_per_atom": 4.4, "centre_eV": -3.82, "lower_mark_eV": -4.9, "upper_mark_eV": -3.1}, "Se 4p": {"electrons_per_atom": 4.5, "centre_eV": -4.46, "lower_mark_eV": -5.1, "upper_mark_eV": -3.6}}, "states_at_the_fermi_level_per_eV_per_atom": 0.5, "mean_states_per_eV_per_atom_in_ranges_from_the_fermi_level": {"−1.5 to 0 eV": 0.25, "−0.3 to 0 eV": 0.42, "0 to 0.3 eV": 0.58, "0 to 1.5 eV": 1.57}, "shares_at_the_fermi_level_percent": {"La 5d": 72, "La 4f": 16, "Sb 5p": 3, "Se 4p": 2, "Te 5p": 2, "the rest": 5}, "states_at_the_fermi_level_per_eV_per_atom_of_its_element": {"La 5d": 0.71, "La 4f": 0.16, "Sb 5s": 0.002, "Sb 5p": 0.11, "Te 5s": 0.002, "Te 5p": 0.075, "Se 4p": 0.049}}, "ground_state": {"method": "r²SCAN+rVV10", "program": "our DFT code", "energy_above_hull_meV_per_atom": 16, "magnetic_order": "none"}, "notes_on_the_results": {"notes": ["Part of La 5d lies far down, among the s bands, which pull its lower mark down to −8.3 eV, and can pull its centre too, which comes out at −3.05 eV, so neither is given as a value.", "Within 1.5 eV of the Fermi level the density of states, per eV and atom and averaged over about 0.1 eV, is highest (7.75) at the upper end of that range. Within 1.5 eV of the Fermi level it is lowest (0.016) at the lower end of that range."]}, "run_times": {"this_property": ["Our DFT code, r²SCAN+rVV10 single point with density of states (16 atoms, 5×5×5 k-mesh, 9×9×9 k-mesh for the density of states): 48 s on 16 vCPUs (AMD EPYC)."]}}